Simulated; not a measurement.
{"series": "Knocking atoms off bare Mo(110), then modified (added H: 1 in the cell, or 1.2 per nm²), along the normal", "what_changes": "the kicked atoms", "about": "These values are gathered from the members' own records, and the series may have further members that aren't given here. A pair of members is compared in the methods that have both. The methods disagree on it if two put it in opposite orders, each by more than any stated margin, and it's otherwise too close to tell if one is within that margin. Signs are counted likewise. A percentage is null where the mean size is within the margin. Agreement between methods doesn't show that they're right.", "quantities": [{"quantity": "the least kick that takes it off, in eV", "methods_and_checks": ["Molecular dynamics in r²SCAN in VASP, on few k-points, with each threshold found to within 3%. Where surfaces are compared, each has one site, chosen for its few bonds to the host, and beside a foreign atom if any is. It needn't be the easiest site. A group's atoms all get the same velocity, and the threshold for a recoil of just one of them could be quite different. A sample was searched again in other functionals. Three thresholds in r²SCAN were checked against electron-beam damage. A threshold's largest part is the energy to free an atom, which was checked by 24 elements' cohesive energies, without zero-point or spin–orbit terms. In r²SCAN those are a mean of 0.36 eV (6%) off, and the differences between elements 0.51 eV (25%), of which 94% have the right sign. The three thresholds meet the marks that were set beforehand, but those differences miss theirs, of 20%, so a comparison between elemental solids is rough."], "members": [{"member": "H from atom 60, with 3 bonds to Mo", "r²SCAN": 3.17}, {"member": "Mo from atom 48, with 11 bonds to H and Mo", "r²SCAN": 7.65}, {"member": "MoH from atom 48, with 12 bonds to Mo", "note": "Mo leaves.", "r²SCAN": 7.65}]}, {"quantity": "the frozen removal energy, in eV", "methods_and_checks": ["In VASP, on few k-points. The energy to take the kicked atoms far away with every atom frozen, theirs and the slab's, as single points on the r²SCAN structure. The slab and the free atoms are each neutral, and each the lowest that a few starting spins led to. The other methods start from r²SCAN's electronic states, and only rVV10 has long-range dispersion. Nothing relaxes, so it's more than a desorption energy. It can't be measured."], "members": [{"member": "H from atom 60, with 3 bonds to Mo", "r²SCAN": 3.15, "r²SCAN+rVV10": 3.19, "PBEsol": 3.24, "RPBE": 2.89}, {"member": "Mo from atom 48, with 11 bonds to H and Mo", "r²SCAN": 7.38, "r²SCAN+rVV10": 7.77, "PBEsol": 9.02, "RPBE": 7.11}, {"member": "MoH from atom 48, with 12 bonds to Mo", "r²SCAN": 8.49, "r²SCAN+rVV10": 8.92, "PBEsol": 9.99, "RPBE": 7.89}], "agreement": {"margin": 0.1, "all methods": {"on_each_member's_sign": {"agree": 3, "disagree": 0}, "on_each_pair's_order": {"agree": 3, "disagree": 0}}, "r²SCAN+rVV10 against r²SCAN": {"on_each_member's_sign": {"agree": 3, "disagree": 0}, "on_each_pair's_order": {"agree": 3, "disagree": 0}, "mean_difference": 0.287, "mean_absolute_difference_as_percent_of_the_mean_size": 4.5, "mean_absolute_difference_in_changes_between_members_as_percent_of_their_mean_size": 7.3}, "PBEsol against r²SCAN": {"on_each_member's_sign": {"agree": 3, "disagree": 0}, "on_each_pair's_order": {"agree": 3, "disagree": 0}, "mean_difference": 1.08, "mean_absolute_difference_as_percent_of_the_mean_size": 17.0, "mean_absolute_difference_in_changes_between_members_as_percent_of_their_mean_size": 29.0}, "RPBE against r²SCAN": {"on_each_member's_sign": {"agree": 3, "disagree": 0}, "on_each_pair's_order": {"agree": 3, "disagree": 0}, "mean_difference": -0.377, "mean_absolute_difference_as_percent_of_the_mean_size": 5.9, "mean_absolute_difference_in_changes_between_members_as_percent_of_their_mean_size": 6.4}}}]}